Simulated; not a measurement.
{"formula": "NaErSe2", "space_group": "R-3m", "property": "large polarons", "method": {"name": "r²SCAN, by Fröhlich's model and Feynman's solution of it, from the band masses, the Born charges and the vibrations at Γ", "program": "our DFT code", "known_error": "In our tests on six simple semiconductors and halides, the electrons' coupling lay within 20% of the value that follows from measurements in five (listed by Devreese, arXiv:cond-mat/0004497) and was half of it in CuCl (whose measured phonon we took from memory), and holes, edges of d or f bands and compounds of Pb, Bi or Po weren't tested; none of those tests used our PAW files with 4f in the core."}, "notes": ["Spin–orbit coupling is left out. Where an edge is made of the levels of Se, other than s levels, it can change that carrier's mass severalfold, and the other values change with the mass.", "With 4f held in the core, the band edges are those of the other electrons, and the real crystal may have a 4f level between them.", "Masses are in electron masses, at the polar phonons' energy from each band edge, and α is the Fröhlich coupling. The model leaves out short-range forces, which can trap a carrier whatever its α.", "Here k is in the reciprocal vectors of the cell that is given.", "The remaining notes are on the crystal's structure and ground state.", "Er is calculated as trivalent, with its 4f electrons held in the core, so their moment and levels are left out. Its PAW file is pslibrary's, regenerated with an added f projector that was set by agreement with VASP.", "The gap in r²SCAN is usually too narrow, but the 4f levels that are left out, above all Pr's and Tb's, can really lie inside a wide gap, and make the real one narrower still."], "values": {"electron_frohlich_coupling": 1.85, "electron_polaron_binding_meV": 50, "electron_polaron_mass_m_e": 0.75, "hole_frohlich_coupling": 2.04, "hole_polaron_binding_meV": 56, "hole_polaron_mass_m_e": 1.1, "mean_longitudinal_polar_phonon_meV": 27}, "structure": {"cell": {"a": 4.087, "c": 20.746}, "sites": [["Na", "3a", 0, 0, 0], ["Er", "3b", 0, 0, 0.5], ["Se", "6c", 0, 0, 0.2429]], "relaxed_in": "r²SCAN", "starting_structure": "a calculated one from the Materials Project"}, "ground_state": {"method": "r²SCAN", "program": "our DFT code", "energy_above_hull_meV_per_atom": 0, "magnetic_order_without_4f_moments": "none"}, "notes_on_the_results": {"notes": ["ε∞ is 5.38 and ε₀ is 13.0, and 1/ε∞ − 1/ε₀, as a mean over directions, is 0.108. The longitudinal polar modes that screen most lie at about 27 meV.", "Electrons, at the zone-boundary point k = (0, 0.5, 1): the conductivity mass is 0.49, and α uses ⟨√m⟩² = 0.56. Summed over the polar modes, α is 1.85, and with a mean phonon of 27 meV the length √(ħ/2mω) is 15.9 Å. The polaron is bound by 50.2 meV, and its mass is 0.75. With the band's anisotropy, the coupling is taken to add to the polaron's mass as α = 2.17 would in a round band. By direction and band, the masses run from about 0.29 to 2.0 or more, so one mass stands for them only roughly.", "Holes, at Γ: the conductivity mass is 0.69, and α uses ⟨√m⟩² = 0.68, over 2 bands. Summed over the polar modes, α is 2.04, and with a mean phonon of 27 meV the length √(ħ/2mω) is 14.5 Å. The polaron is bound by 55.7 meV, and its mass is 1.1. With the band's anisotropy, the coupling is taken to add to the polaron's mass as α = 2.41 would in a round band. The bands' mixing, which is left out, would make the polaron heavier. By direction and band, the masses run from about 0.19 to 3.3 or more, so one mass stands for them only roughly."]}, "run_times": {"this_property": ["Our DFT code, r²SCAN DFPT Γ-point phonons, permittivity and Born charges with their ground state (4 atoms, 108 k-points, 864-point k-mesh for the field's response in a reduced basis, 1,176-point k-mesh for the sum of the electric susceptibility): 4.3 min on 4 vCPUs (AMD EPYC).", "Our DFT code, r²SCAN single point with band energies, 2 runs (4 atoms, 108 k-points): 5 s (bands at 98 k-points) and 6 s (bands at 56 k-points) on 4 vCPUs (AMD EPYC).", "Together these used 18 vCPU-minutes."]}}